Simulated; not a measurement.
{"stack_from_the_bottom_up": "Pd3Si-terminated Pd2Si(0001) | about 7.5 F atoms per nm² | Pd3Si2-terminated Pd2Si(0001)", "subject": "The electrical resistance and the adhesion of a join that holds foreign atoms, such as an etch, a precursor or the air leaves, as at the floor of a via in a chip's wiring.", "series": ["Conductors on both sides of about 7.5 F atoms per nm² (what changes is the conductor)", "About 7.5 foreign atoms per nm² between two crystals of Pd3Si-terminated Pd2Si(0001) (what changes is their element)"], "method": {"structure": "Plane-wave PAW r²SCAN in our DFT code, at 0 K, with a smooth cutoff centred on 570 eV and no spin–orbit coupling. The slab has 203 atoms and 109 Å², with vacuum beyond it and a dipole correction. Its crystals share one plane lattice, at which each bulk was relaxed along the normal. Each lead's outer planes keep that bulk's spacing, and the upper ones move as one block. The rest was relaxed with 8 k-points in the plane and 0.2 eV of Gaussian smearing, without spin.", "search": "The learned potentials PET-MAD-XS and PET-MAD proposed forms, in 4,185 relaxations and short anneals. Those varied each crystal's translation and twin, the foreign atoms' places, those of a compound's unlike atoms, and the number of each lead's atoms at its face (by whole formula units), which come from or go to its bulk. The first, independent searches ended 0.22, 0.40, 0.43 and 0.46 J/m² over PET-MAD's lowest, and others went on from their forms, so a lower one may well exist. r²SCAN relaxed 13 forms, and the lowest that kept both leads' crystals whole is given. The faces, their orientation and the repeat were chosen, and the foreign atoms were kept at the join and from forming a gas's molecules, so their loss wasn't tried.", "resistance": "Landauer transmission at zero bias between two semi-infinite perfect crystals, from plane-wave PAW DFT in our DFT code, in r²SCAN, PBEsol and LAK (the meta-GGA of Lebeda, Aschebrock and Kümmel), all on one structure. The junction's potential comes from a slab of 365 atoms, with about 15 Å or more of each crystal, k-points that span 38 Å or more, a Gaussian smearing of 0.1 eV and no search for lower electronic states. Each crystal's potential comes from a bulk run of its own. The plane waves fade out smoothly around 570 eV in r²SCAN, 510 eV in PBEsol and 570 eV in LAK. The conductance per area, G, is averaged over the electrons' energies at 300 K, with the atoms at rest, and is summed over 52 inequivalent k-points in r²SCAN, on a fixed mesh of 10×10. With G₁ and G₂ the perfect crystals' ballistic conductances, the specific resistance is 1/G − (1/G₁ + 1/G₂)/2, a formula that takes the arriving electrons' directions to be randomised. 1 fΩ m² is 10⁻¹⁵ Ω m².", "adhesion": "The work of separation is the least that was found for a cut at the join, with the foreign atoms free to take any place on either face, so a fast crack may need more. The leads' atoms only relax after each such move, though that can rebuild a face. None comes from or goes to the bulk on parting, so the faces keep any vacancies of the join. The potentials relaxed 752 partings, and r²SCAN their best 6. Those came from two independent searches, whose works differed by 0.04 J/m² (2.6%). They tried other places for the foreign atoms only in cuts that ran among them or within about a plane of the nearest, though then from any depth, and only relaxed the other cuts. Each half keeps the stack's plane lattice, and was shaken and relaxed by r²SCAN, with no other search for reconstructions. The energies are single points with 16 k-points and 0.15 eV of smearing, extrapolated to none, each with a search for lower electronic states, which tries other magnetic orders in r²SCAN only. PBEsol and RPBE use r²SCAN's structures, scaled evenly to their own mean volume of the two leads."}, "checks_and_errors": {"resistance": "This method missed its lab check. On sharp joins of 27 pairs of elemental metals, the main method differed from the resistances measured in cold, mostly sputtered multilayers by a factor of 1.8 on average, with 16 too high, and several off by over threefold. A magnet counted by a quarter of the sum of its two spins' resistances. Without the 4 pairs that mix most in those samples the mean factor was 1.6. Where two pairs' measurements differ by over 75%, it ordered them rightly 83% of the time. Through a layer of h-BN it was many orders of magnitude under the one measurement, whose transferred sheet may not have been in clean contact. We found no usable measurement for a conducting liner, a residue or a compound's join. As a second code, SIESTA with TBtrans repeated 88 of our smaller junctions in PBEsol, on the same structures and by the same formula. Of those, 53 had a liner or residue, and 81 were drawn at random. It gave no result on 2 more. It hadn't finished 2 more. Our DFT code's whole resistance differed from SIESTA's by a median 1.9%, and by at most 17%.", "adhesion": "Works of adhesion missed our lab check, on 12 similar pairs, nearly all with Cu. Clean cells at 0 K differed from the measurements, most of which were made hot, by 99% of their size on average (10 too high).", "our_tests_of_these_stacks": "In 12 stacks, longer leads with refined k-points moved the resistance by under 4%, but by 9% through graphene. In eight, denser k-points moved the work by under 1%. The structure is far less sure. Nearly tied forms have differed twofold in resistance. In ten such joins a repeat of 1.6 to 2 times the area, with nearly the same amount, changed the resistance by a median 11% and by up to 33%. It changed the work by a median 11% and by up to 43%, except that the weakest join's doubled. Those changes include any misses of the searches. In 12 drawn at random, a search of twice the effort from another seed ended over 0.01 J/m² lower twice and higher twice, by up to 0.09 J/m² (about 4% of a typical work). ", "limits": "A join with foreign atoms is in the lowest form that was found with the conductors' faces free to rearrange, and not as a process would leave it. Leads of one conductor are aligned or twinned, so their clean join has no ordinary grain boundary and little or no resistance, whereas two conductors' has its own. The repeat is too small for wide islands. Semilocal functionals can make an oxide or a halide conduct too well."}, "layers_in_r²SCAN": {"lower Pd2Si": {"crystal": "Fe2P type", "surface_cells": 3, "principal_strains_in_the_plane_percent": [0.0, 0.0], "strain_along_the_normal_percent": 0.0}, "F": {"atoms": {"F": 8}, "atoms_per_nm2": 7.4, "range_of_their_heights_A": 3.66}, "upper Pd2Si": {"crystal": "Fe2P type", "surface_cells": 3, "principal_strains_in_the_plane_percent": [0.0, 0.0], "strain_along_the_normal_percent": 0.0, "least_angle_between_its_closest_rows_and_those_of_the_crystal_below_deg": 0, "orientation": "the lower lead's, turned by 180° about the normal"}, "the_conductor's_atoms_at_the_join_beyond_two_perfect_faces": 6}, "resistance": {"by_method": {"r²SCAN": {"specific_resistance_fOhm_m2": 3.01, "conductance_per_fOhm_m2": 0.1957, "perfect_crystal's_ballistic_conductance_per_fOhm_m2": 0.476, "percent_of_channels_reflected": 58.8, "change_in_the_resistance_on_every_other_k_point_percent": -1.8}, "PBEsol": {"specific_resistance_fOhm_m2": 2.96, "conductance_per_fOhm_m2": 0.1972, "perfect_crystal's_ballistic_conductance_per_fOhm_m2": 0.473, "percent_of_channels_reflected": 58.3, "change_in_the_resistance_on_every_other_k_point_percent": -1.2}, "LAK": {"specific_resistance_fOhm_m2": 3.05, "conductance_per_fOhm_m2": 0.1947, "perfect_crystal's_ballistic_conductance_per_fOhm_m2": 0.479, "percent_of_channels_reflected": 59.4, "change_in_the_resistance_on_every_other_k_point_percent": -1.6}}, "range_across_methods_as_percent_of_their_mean": 3.1, "what_it_adds_to_a_via_of_10_by_10_nm_in_r²SCAN_ohm": 30.1}, "adhesion": {"the weakest cut": {"work_of_separation_J_m2": {"r²SCAN": 1.6, "PBEsol": 1.69, "RPBE": 0.78}, "F_atoms_on_each_half": {"lower": 4, "upper": 4}, "outer_layers_of_each_relaxed_half_ending_at_its_face": {"lower": "8 Pd + 2 Si / 6 Pd + 4 Si + 1 F (over 0.8 Å) / 3 F", "upper": "9 Pd + 3 Si / 8 Pd + 4 Si / 3 F + 1 Si / 1 F"}, "work_functions_of_the_parted_faces_in_r²SCAN_eV": {"lower half": 5.05, "upper half": 5.35}}}, "other_low_forms": [{"r²SCAN_energy_over_the_given_form_J_m2": 0.137, "the_conductor's_atoms_at_the_join_beyond_two_perfect_faces": 9, "r²SCAN_specific_resistance_fOhm_m2": 2.94, "doubts": ["Some of these results are doubtful; see the notes after them."], "notes_on_the_results": {"doubts": ["In r²SCAN: a crystal's potential in the slab strays from its bulk's by over 0.15 eV somewhere, so the slab may be too short."]}}], "with_copper_for_comparison": {"Cu(111) | about 7.5 F atoms per nm² | Cu(111)": {"specific_resistance_fOhm_m2": {"r²SCAN": 1.11, "PBEsol": 1.05, "LAK": 1.14}, "work_of_separation_J_m2": {"r²SCAN": 1.47, "PBEsol": 1.47, "RPBE": 0.62}, "notes": ["On parting, 1 Cu of the leads moved by over 1 Å (up to 2.7), and the work includes whatever that rebuilding gains."]}}, "bonds_and_charges_in_r²SCAN": {"F": {"its_atoms": {"F": {"atoms": 8, "mean_bader_charge_e": -0.88}}, "their_neighbours": {"F-F": {"shortest_A": 2.31}, "F-Si": {"shortest_A": 1.62, "within_2.02_A": {"for_each_atom": 1.1, "mean_A": 1.68}}, "F-Pd": {"shortest_A": 2.38}}, "the_leads'_atoms_within_its_range_of_heights": {"Pd": {"atoms": 14, "mean_bader_charge_e": -0.38}, "Si": {"atoms": 8, "mean_bader_charge_e": 1.34}}}, "the leads' deeper relaxed planes": {"lower Pd2Si": {"Pd": {"atoms": 27, "mean_bader_charge_e": -0.41}, "Si": {"atoms": 15, "mean_bader_charge_e": 0.81}}, "upper Pd2Si": {"Si": {"atoms": 12, "mean_bader_charge_e": 0.8}, "Pd": {"atoms": 27, "mean_bader_charge_e": -0.33}}}, "net_bader_charge_e_per_nm2": {"F": -6.5}}, "notes": ["From the bottom up, the repeat's layers of atoms around the F are 9 Pd + 3 Si / 9 Pd + 6 Si (over 1.0 Å) / 8 Pd + 3 Si + 2 F (over 0.9 Å) / 6 Pd + 4 F + 4 Si (over 1.2 Å) / 8 Pd + 4 Si + 2 F (over 0.8 Å) / 9 Pd + 3 Si / 9 Pd + 6 Si, with 1.7, 1.9, 1.7, 1.8, 1.8 and 1.7 Å between their mean heights. The plane there that the fewest bonds between the leads' atoms cross has 51% as many as in the lower crystal, counting a bond as fading from 2.62 to 2.93 Å.", "On parting, 2 Si of the leads moved by over 1 Å (up to 1.8), and the work includes whatever that rebuilding gains.", "In r²SCAN, PBEsol and LAK: a crystal's potential in the slab strays from its bulk's by over 0.15 eV somewhere, so the slab may be too short."], "structure": {"about": "The relaxed slab. Its first 39 atoms and its next 42 are perfect crystal, which the lower and the upper lead continue.", "cell_A": [[11.2092, 0.0, 0.0], [-5.6046, 9.7074, 0.0], [0.0, 0.0, 39.0]], "atoms_A": [["Pd", 7.473, 3.925, 10.001], ["Pd", 1.868, 0.689, 10.001], ["Pd", 1.868, 7.16, 10.001], ["Pd", 5.267, 7.745, 10.001], ["Pd", -0.338, 4.509, 10.001], ["Pd", 5.267, 1.274, 10.001], ["Pd", 9.679, 1.274, 10.001], ["Pd", -1.531, 7.745, 10.001], ["Pd", 4.074, 4.509, 10.001], ["Si", 7.473, 0.0, 10.001], ["Si", -3.736, 6.472, 10.001], ["Si", 1.868, 3.236, 10.001], ["Pd", 7.473, 1.713, 8.251], ["Pd", -3.736, 8.185, 8.251], ["Pd", 1.868, 4.949, 8.251], ["Pd", 3.352, 8.851, 8.251], ["Pd", -2.253, 5.615, 8.251], ["Pd", 3.352, 2.379, 8.251], ["Pd", 0.385, 2.379, 8.251], ["Pd", 0.385, 8.851, 8.251], ["Pd", 5.989, 5.615, 8.251], ["Si", -1.868, 3.236, 8.251], ["Si", 3.736, 0.0, 8.251], ["Si", 3.736, 6.472, 8.251], ["Si", 0.0, 0.0, 8.251], ["Si", 0.0, 6.472, 8.251], ["Si", 5.605, 3.236, 8.251], ["Pd", 7.473, 3.925, 6.5], ["Pd", 1.868, 0.689, 6.5], ["Pd", 1.868, 7.16, 6.5], ["Pd", 5.267, 7.745, 6.5], ["Pd", -0.338, 4.509, 6.5], ["Pd", 5.267, 1.274, 6.5], ["Pd", 9.679, 1.274, 6.5], ["Pd", -1.531, 7.745, 6.5], ["Pd", 4.074, 4.509, 6.5], ["Si", 7.473, 0.0, 6.5], ["Si", -3.736, 6.472, 6.5], ["Si", 1.868, 3.236, 6.5], ["Si", 7.469, 0.017, 27.663], ["Si", 1.865, 3.253, 27.663], ["Si", -3.74, 6.488, 27.663], ["Si", 3.733, 6.488, 27.663], ["Si", 3.733, 0.017, 27.663], ["Si", -1.872, 3.253, 27.663], ["Pd", 1.48, 7.345, 27.663], ["Pd", 1.48, 0.873, 27.663], ["Pd", 7.084, 4.109, 27.663], ["Pd", 9.722, 0.873, 27.663], ["Pd", 4.117, 4.109, 27.663], ["Pd", -1.487, 7.345, 27.663], ["Pd", 5.601, 8.011, 27.663], ["Pd", 5.601, 1.54, 27.663], ["Pd", -0.004, 4.775, 27.663], ["Si", -0.004, 0.017, 29.414], ["Si", 5.601, 3.253, 29.414], ["Si", -0.004, 6.488, 29.414], ["Pd", 3.395, 8.451, 29.414], ["Pd", 3.395, 1.979, 29.414], ["Pd", -2.209, 5.215, 29.414], ["Pd", 7.807, 1.979, 29.414], ["Pd", 2.202, 5.215, 29.414], ["Pd", -3.402, 8.451, 29.414], ["Pd", 5.601, 5.8, 29.414], ["Pd", -0.004, 9.035, 29.414], ["Pd", -0.004, 2.564, 29.414], ["Si", 7.469, 0.017, 31.164], ["Si", 1.865, 3.253, 31.164], ["Si", -3.74, 6.488, 31.164], ["Si", 3.733, 6.488, 31.164], ["Si", 3.733, 0.017, 31.164], ["Si", -1.872, 3.253, 31.164], ["Pd", 1.48, 7.345, 31.164], ["Pd", 1.48, 0.873, 31.164], ["Pd", 7.084, 4.109, 31.164], ["Pd", 9.722, 0.873, 31.164], ["Pd", 4.117, 4.109, 31.164], ["Pd", -1.487, 7.345, 31.164], ["Pd", 5.601, 8.011, 31.164], ["Pd", 5.601, 1.54, 31.164], ["Pd", -0.004, 4.775, 31.164], ["Pd", 7.126, 4.004, 20.684], ["Pd", 5.371, 7.843, 16.996], ["Pd", 4.31, 4.334, 16.912], ["Pd", 1.475, 7.361, 20.7], ["Pd", 7.268, 3.944, 16.956], ["Pd", -1.369, 7.379, 17.14], ["Pd", 9.804, 0.952, 17.094], ["Pd", 1.684, 7.275, 16.938], ["Pd", 5.486, 1.569, 17.077], ["Si", 1.914, 9.694, 17.158], ["Si", -3.681, 6.425, 17.109], ["Si", -1.714, 3.177, 19.565], ["Pd", 7.594, 1.658, 15.31], ["Pd", -3.596, 8.187, 15.289], ["Pd", 1.96, 5.046, 15.198], ["Pd", 3.31, 8.754, 15.232], ["Pd", -2.254, 5.551, 15.266], ["Pd", 3.31, 2.263, 15.28], ["Pd", 0.31, 2.417, 15.284], ["Pd", 0.276, 8.977, 15.296], ["Pd", 5.991, 5.734, 15.232], ["Si", 9.328, 3.228, 15.144], ["Si", 3.73, 0.047, 14.707], ["Si", 3.765, 6.469, 15.706], ["Si", 11.188, -0.003, 15.257], ["Si", -0.021, 6.529, 15.202], ["Si", 5.627, 3.249, 15.237], ["Pd", 7.382, 3.91, 13.538], ["Pd", 1.704, 0.682, 13.518], ["Pd", 1.702, 7.189, 13.47], ["Pd", 5.345, 7.893, 13.497], ["Pd", -0.297, 4.568, 13.531], ["Pd", 5.387, 1.442, 13.506], ["Pd", 9.717, 1.187, 13.5], ["Pd", -1.467, 7.647, 13.474], ["Pd", 4.169, 4.373, 13.533], ["Si", 7.47, 0.0, 13.525], ["Si", -3.73, 6.493, 13.52], ["Si", 1.856, 3.238, 13.604], ["Pd", 7.507, 1.719, 11.74], ["Pd", -3.7, 8.187, 11.738], ["Pd", 1.912, 4.928, 11.783], ["Pd", 3.328, 8.824, 11.757], ["Pd", -2.265, 5.588, 11.769], ["Pd", 3.318, 2.348, 11.778], ["Pd", 0.381, 2.403, 11.757], ["Pd", 0.362, 8.898, 11.742], ["Pd", 5.979, 5.649, 11.773], ["Si", -1.856, 3.235, 11.758], ["Si", 3.732, 0.009, 11.621], ["Si", 3.739, 6.472, 11.882], ["Si", 11.198, -0.009, 11.681], ["Si", 0.022, 6.458, 11.696], ["Si", 5.597, 3.254, 11.692], ["Si", 7.493, 0.003, 20.665], ["Si", -3.726, 6.468, 20.671], ["Si", 3.715, 6.494, 20.916], ["Si", 3.726, 0.017, 20.674], ["Si", 1.168, 4.354, 18.637], ["Pd", 1.442, 0.728, 20.563], ["Pd", 1.551, 0.619, 17.057], ["Pd", 9.768, 0.897, 20.571], ["Pd", 4.187, 4.145, 20.684], ["Pd", -1.461, 7.417, 20.511], ["Pd", 5.516, 7.97, 20.634], ["Pd", 5.624, 1.551, 20.663], ["Si", -0.002, 0.024, 22.364], ["Si", 5.619, 3.196, 22.389], ["Si", -0.069, 6.549, 22.373], ["Pd", 3.362, 8.534, 22.415], ["Pd", 3.452, 1.816, 22.428], ["Pd", -2.354, 5.483, 22.465], ["Pd", 7.76, 1.767, 22.459], ["Pd", 2.224, 5.354, 22.515], ["Pd", -3.437, 8.343, 22.395], ["Pd", 5.729, 5.78, 22.406], ["Pd", -0.109, 9.062, 22.422], ["Pd", 0.051, 2.48, 22.52], ["Si", 7.476, 0.046, 24.261], ["Si", 1.87, 3.239, 23.964], ["Si", -3.747, 6.481, 24.227], ["Si", 3.708, 6.479, 24.168], ["Si", 3.739, 0.033, 24.231], ["Si", -1.856, 3.233, 24.019], ["Pd", 1.449, 7.41, 24.189], ["Pd", 1.499, 0.817, 24.161], ["Pd", 7.116, 4.051, 24.133], ["Pd", 9.739, 0.864, 24.207], ["Pd", 4.133, 4.092, 24.098], ["Pd", -1.472, 7.389, 24.245], ["Pd", 5.57, 8.003, 24.138], ["Pd", 5.599, 1.545, 24.243], ["Pd", -0.035, 4.788, 24.1], ["Si", 0.008, 0.019, 25.911], ["Si", 5.596, 3.276, 25.908], ["Si", 0.01, 6.452, 25.906], ["Pd", 3.404, 8.438, 25.932], ["Pd", 3.345, 2.038, 25.907], ["Pd", -2.2, 5.182, 25.907], ["Pd", 7.829, 1.995, 25.946], ["Pd", 2.191, 5.178, 25.874], ["Pd", -3.432, 8.426, 25.937], ["Pd", 5.605, 5.789, 25.889], ["Pd", -0.007, 9.043, 25.97], ["Pd", 0.04, 2.587, 25.908], ["F", -0.172, 3.06, 18.83], ["Pd", -3.555, 8.164, 18.799], ["F", -1.071, 3.901, 20.881], ["Pd", 7.717, 1.802, 18.866], ["Pd", 3.513, 1.757, 19.023], ["F", 1.969, 3.125, 17.839], ["Si", 5.565, 9.593, 18.773], ["Pd", 0.257, 9.038, 18.836], ["Pd", 3.273, 8.558, 18.872], ["Si", -1.826, 9.603, 17.626], ["Si", 5.623, 3.293, 18.813], ["F", 0.383, 4.689, 17.222], ["F", 0.281, 5.502, 19.404], ["F", -2.034, 4.525, 18.717], ["Pd", 5.965, 5.756, 18.839], ["F", 1.722, 3.774, 20.089], ["F", 2.445, 5.384, 18.385]]}, "run_times": ["r²SCAN relaxation of a bulk crystal, in our DFT code (9 atoms): 15 s on 16 vCPUs (AMD EPYC).", "r²SCAN relaxation of the bulk crystals on their common plane lattice, in our DFT code (9 atoms): 48 s on 16 vCPUs (Intel Xeon).", "search for the stack's forms with the learned potentials PET-MAD-XS and PET-MAD, 13 runs (203 to 209 atoms): 2,496 to 11,915 s each on 16 vCPUs (AMD EPYC, Intel Xeon).", "r²SCAN relaxation of the stack, in our DFT code, 5 runs (200 to 203 atoms): 528 to 787 s each on 32 vCPUs (AMD EPYC, AMD EPYC 9755).", "r²SCAN single point of a strained bulk crystal, in our DFT code (9 atoms): 152 s on 16 vCPUs (Intel Xeon).", "r²SCAN relaxation of the stack, in our DFT code, 8 runs (200 to 206 atoms): 27 to 47 s each on one H100.", "r²SCAN single point, in our DFT code, 3 runs (98 to 206 atoms): 49 to 92 s each on one H100.", "search for the weakest cut with the learned potentials PET-MAD-XS and PET-MAD, 2 runs (203 atoms): 1,029 to 1,126 s each on 16 vCPUs (AMD EPYC).", "r²SCAN relaxation of one of the parted halves, in our DFT code, 10 runs (93 to 106 atoms): 238 to 1,052 s each on 16 vCPUs (AMD EPYC, Intel Xeon, Intel Xeon 6975P-C).", "r²SCAN relaxation of one of the parted halves, in our DFT code, 2 runs (110 atoms): 25 to 32 s each on one H100.", "r²SCAN single point, in our DFT code, in which at least one calculation stopped for want of memory, 2 runs: 1,360 to 1,996 s each on 16 vCPUs (Intel Xeon).", "r²SCAN single point, in our DFT code (105 atoms): 1,156 s on 32 vCPUs (AMD EPYC).", "PBEsol relaxation of a bulk crystal, in our DFT code (9 atoms): 37 s on 16 vCPUs (Intel Xeon).", "PBEsol single point, in our DFT code, in which at least one calculation stopped for want of memory, 2 runs: 265 to 1,317 s each on 16 vCPUs (Intel Xeon).", "PBEsol single point, in our DFT code, 3 runs (98 to 203 atoms): 31 to 56 s each on one H100.", "RPBE relaxation of a bulk crystal, in our DFT code (9 atoms): 62 s on 16 vCPUs (Intel Xeon).", "RPBE single point, in our DFT code, in which at least one calculation stopped for want of memory, 2 runs: 266 to 510 s each on 16 vCPUs (AMD EPYC 9755, Intel Xeon).", "RPBE single point, in our DFT code, 3 runs (98 to 203 atoms): 30 to 67 s each on one H100.", "r²SCAN transmission in our DFT code, 2 runs (365 to 368 atoms): 240 to 244 s each on one H100.", "PBEsol transmission in our DFT code (365 atoms): 195 s on one H100.", "LAK transmission in our DFT code (365 atoms): 250 s on one H100."]}